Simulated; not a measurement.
{"reaction": "GeH3Et → GeH2 + C2H6", "what": "Reductive elimination of H–Et from ethylgermane, in the gas", "ligands": {"Et": "ethyl"}, "about": "Each species is calculated as one uncharged molecule in vacuum, in its lowest form found, whatever its form in a real solid, liquid or vapour. Molecules are chosen to fill series, and some have never been made.", "series": ["Reductive elimination of H–Et from MH3Et, in the gas", "Reductive elimination of H–X from GeH3X, in the gas"], "method": {"program": "The DFT code, in Gaussian basis sets, with all electrons and scalar relativity (X2C).", "structures": "Shapes, conformers and spins were searched with the learned potential OrbMol-v2. The lowest few of each spin were then relaxed in PBE0-D3(BJ), which also gave the harmonic vibrations. That used x2c-TZVPPall on C and H, and the energies' basis on other atoms.", "energies": "Single points on those structures, each with a search for lower electronic states, in x2c-TZVPPall (quadruple zeta from K on) with added diffuse functions, and with no counterpoise correction. Open shells are unrestricted, and so is a singlet where that lowers it. Each species has the spin that is lowest in ωB97M-V, which is the main method. ωB97M(2) is a double hybrid.", "CCSD(T)": "On restricted Hartree–Fock orbitals, in x2c-TZVPPall, plus MP2's change on going to x2c-QZVPPall with added diffuse functions. Hf to Hg instead have cc-pwCVTZ-PP and cc-pwCVQZ-PP, with core potentials. The valence is correlated, with any shells just under it, and the rest is frozen. It isn't extrapolated to a complete basis.", "thermal_terms": "An ideal gas at 1 bar, of rigid rotors with PBE0-D3(BJ)'s unscaled harmonic vibrations. The entropy of modes under about 100 cm⁻¹ is damped by Grimme's formula. Only one conformer counts, so entropies and free energies of floppy molecules are rough. All the methods share these terms, and the spin–orbit shift.", "charges_and_bond_orders": "Intrinsic charges and spin populations come from the DFT code's own form of intrinsic atomic orbitals, and bond orders are Wiberg–Mayer indices in similar orbitals.", "spin_orbit_coupling": "Only degenerate radicals' first-order lowering is counted, from their PBE0 orbitals, or for a free atom from the DFT code's built-in PBE atom."}, "check_against_measurements": "This reaction counts as unchecked, as the check had too few cases like it. On 16 measured enthalpies of reductive elimination (of H2, CH4, SiH4 or a halogen, mostly from groups 13 and 14), ωB97M-V is off by a mean of 11 kJ/mol (3.7%), and passes the marks that were set beforehand.", "check_of_the_search": "Of 139 random reactions that were searched again, with 2.5 times the effort and other random starts, 0 of 263 species and 2 of 32 saddles came out over 4 kJ/mol lower. The largest fall in a barrier was 41 kJ/mol (13%). The reaction enthalpies moved by a mean of 0.1 kJ/mol (0.04%). That leaves out 1 whose repeat hadn't ended.", "products_less_reactants": {"enthalpy_at_298_K_kJ_per_mol": {"ωB97M-V": 124.5, "PBE0-D3(BJ)": 139.0, "r²SCAN-D4": 144.7, "ωB97M(2)": 135.6, "CCSD(T)": 131.9}, "agreement": "The 5 values agree on its sign. They span 20 kJ/mol, or 16% of ωB97M-V's.", "its_parts_kJ_per_mol": {"ωB97M-V electronic energy": 127.6, "spin–orbit shift": 0.0, "PBE0-D3(BJ) zero-point energy": -7.5, "heating to 298 K": 4.4}, "PBE0-D3(BJ)_entropy_at_298_K_J_per_mol_K": 137, "ωB97M-V_Gibbs_energy_at_1_bar_kJ_per_mol": {"298 K": 84, "500 K": 56, "700 K": 29}, "D3(BJ)_dispersion's_part_of_PBE0's_value_kJ_per_mol": 7.0}, "barrier": {"path": "One step, in the reactant's spin, in which a hydrogen moves from the centre to the ligand, which leaves. No other mechanism was searched, and one may be faster.", "search": "It's the lowest found in 16 tries with the learned potential OrbMol-v2, refined in PBE0-D3(BJ). It was followed downhill to both sides in PBE0-D3(BJ) too.", "check_against_measurements": "A check on 9 measured activation energies (of β-hydride elimination from alkyls of B, Al and Ga, and of the decay of SiH4, Si2H6 and GeH4) missed its marks, as only 5 gave a saddle in PBE0. With ωB97M-V added for such saddles, 9 of the same cases give one, and ωB97M-V is off by a mean of 10 kJ/mol (6.3%), and most on Si2H6, whose saddle lies under its products. Its changes between like molecules are 83% off, and too few are clear for a verdict.", "from_the_separate_reactants_to_the_saddle_without_tunnelling": {"enthalpy_at_298_K_kJ_per_mol": {"ωB97M-V": 249.0, "PBE0-D3(BJ)": 236.1, "r²SCAN-D4": 225.2, "ωB97M(2)": 252.9, "CCSD(T)": 239.3}, "agreement": "The 5 values agree on its sign. They span 28 kJ/mol, or 11% of ωB97M-V's.", "its_parts_kJ_per_mol": {"ωB97M-V electronic energy": 255.5, "spin–orbit shift": 0.0, "PBE0-D3(BJ) zero-point energy": -6.9, "heating to 298 K": 0.4}, "PBE0-D3(BJ)_entropy_at_298_K_J_per_mol_K": 10, "ωB97M-V_Gibbs_energy_at_1_bar_kJ_per_mol": {"298 K": 246, "500 K": 244, "700 K": 243}, "D3(BJ)_dispersion's_part_of_PBE0's_value_kJ_per_mol": -0.4}, "saddle_in_PBE0-D3(BJ)": {"imaginary_wavenumber_cm⁻¹": 1154, "breaking": [{"bond": "Ge–H", "length_Å": 1.531, "order": 0.76}, {"bond": "Ge–C", "length_Å": 2.333, "order": 0.78}], "forming": [{"bond": "C–H", "length_Å": 1.672, "order": 0.2}], "moving_hydrogen's_intrinsic_charge_e": 0.07, "centre's_intrinsic_charge_e": 0.12, "atoms_Å": "Ge 0.000 0.000 0.000; H -0.174 0.365 -1.478; H -0.275 1.193 0.920; H 1.391 -0.608 0.203; C 1.799 2.138 1.628; C 1.025 2.069 0.338; H 1.147 2.089 2.504; H 2.361 3.076 1.694; H 2.514 1.319 1.707; H 0.315 2.885 0.208; H 1.657 2.009 -0.543"}}, "rates": {"method": "Transition-state theory for this one path, with no tunnelling or recrossing. It's capped where the step or its reverse would outrun the collisions of hard spheres 5 Å across. It's the forward rate alone, in the high-pressure limit, so a small molecule at a reactor's pressure can be far slower, and a surface far faster. The rates aren't checked against measurements, and an error of 10 kJ/mol changes one 8-fold at 300 °C. The methods share their entropies, whose error can be tenfold too, and isn't in the spread.", "200 °C": {"log10_of_the_rate_per_s": {"ωB97M-V": -14.0, "PBE0-D3(BJ)": -12.6, "r²SCAN-D4": -11.4, "ωB97M(2)": -14.4, "CCSD(T)": -12.9}, "spread_across_methods_in_powers_of_ten": 3.1, "in_ωB97M-V": {"set_by": "the saddle", "ΔH_kJ_per_mol": 249, "log10_of_the_prefactor_of_exp(−ΔH/RT)_per_s": 13.5}}, "300 °C": {"log10_of_the_rate_per_s": {"ωB97M-V": -9.1, "PBE0-D3(BJ)": -7.9, "r²SCAN-D4": -7.0, "ωB97M(2)": -9.5, "CCSD(T)": -8.2}, "spread_across_methods_in_powers_of_ten": 2.5, "in_ωB97M-V": {"set_by": "the saddle", "ΔH_kJ_per_mol": 248, "log10_of_the_prefactor_of_exp(−ΔH/RT)_per_s": 13.5}}, "400 °C": {"log10_of_the_rate_per_s": {"ωB97M-V": -5.7, "PBE0-D3(BJ)": -4.7, "r²SCAN-D4": -3.9, "ωB97M(2)": -6.0, "CCSD(T)": -5.0}, "spread_across_methods_in_powers_of_ten": 2.2, "in_ωB97M-V": {"set_by": "the saddle", "ΔH_kJ_per_mol": 248, "log10_of_the_prefactor_of_exp(−ΔH/RT)_per_s": 13.5}}}, "species": [{"species": "GeH3Et", "name": "ethylgermane", "formula": "C2H8Ge", "spin": "singlet", "starts_relaxed": {"by the learned potential": 16, "by DFT, until clearly higher": 2}, "in_PBE0-D3(BJ)": {"bonds_to_the_centre": [{"ligand": "H", "count": 3, "distances_Å": {"Ge–H": 1.532}, "bond_order": 0.96, "relaxed_force_constant_N_per_m": 264, "ligand's_intrinsic_charge_e": -0.1}, {"ligand": "Et", "count": 1, "distances_Å": {"Ge–C": 1.953}, "bond_order": 0.94, "relaxed_force_constant_N_per_m": 254, "ligand's_intrinsic_charge_e": -0.2}], "angles_degrees": {"C–Ge–H": [110, 111], "H–Ge–H": [108, 109]}, "centre's_charge_e": {"intrinsic": 0.49, "Bader": 1.41}, "dipole_moment_D": 0.87, "highest_filled_level_eV": -8.27, "orbital_gap_eV": 8.06, "zero_point_energy_kJ_per_mol": 232.0, "entropy_at_298_K_J_per_mol_K": 311, "strongest_harmonic_infrared_bands_[cm⁻¹,km/mol]": [[741, 36], [836, 152], [891, 59], [2132, 224], [2140, 151]], "atoms_Å": "Ge 0.000 0.000 0.000; H 1.159 0.868 0.500; H -0.510 0.594 -1.317; H 0.529 -1.410 -0.271; C -1.989 1.360 1.619; C -1.435 -0.026 1.324; H -1.215 2.025 2.008; H -2.398 1.826 0.720; H -2.791 1.321 2.361; H -2.219 -0.688 0.949; H -1.042 -0.490 2.232"}}, {"species": "GeH2", "name": "germylene", "formula": "H2Ge", "spin": "singlet", "spins_tried": ["singlet", "triplet"], "starts_relaxed": {"by the learned potential": 18, "by DFT, until clearly higher": 6}, "in_PBE0-D3(BJ)": {"bonds_to_the_centre": [{"ligand": "H", "count": 2, "distances_Å": {"Ge–H": 1.589}, "bond_order": 0.99, "relaxed_force_constant_N_per_m": 214, "ligand's_intrinsic_charge_e": -0.1}], "angles_degrees": {"H–Ge–H": [91]}, "centre's_charge_e": {"intrinsic": 0.2, "Bader": 0.81}, "dipole_moment_D": 0.24, "highest_filled_level_eV": -6.96, "orbital_gap_eV": 3.93, "zero_point_energy_kJ_per_mol": 28.4, "entropy_at_298_K_J_per_mol_K": 220, "strongest_harmonic_infrared_bands_[cm⁻¹,km/mol]": [[932, 56], [1906, 318], [1917, 357]], "atoms_Å": "Ge 0.000 0.000 0.000; H 1.074 0.072 -1.170; H 0.936 -0.985 0.825"}}, {"species": "C2H6", "name": "ethane", "formula": "C2H6", "smiles": "CC", "spin": "singlet"}], "run_times": ["search over shapes, conformers and spins, with the learned potential OrbMol-v2, 3 runs (3 to 11 atoms): 12 to 30 s each on 4 vCPUs (AMD EPYC, Intel Xeon).", "PBE0-D3(BJ) relaxations and vibrations, in the DFT code, 3 runs (3 to 11 atoms): 12 to 99 s each on 4 vCPUs (AMD EPYC).", "single points in four functionals, with PBE0's charges and bond orders, in the DFT code, 4 runs (3 to 11 atoms): 13 to 79 s each on 4 vCPUs (AMD EPYC).", "CCSD(T) in a triple-zeta basis, and MP2 in a quadruple-zeta one, in the DFT code, 2 runs (11 atoms): 30 to 32 s each on 8 vCPUs (AMD EPYC).", "CCSD(T) in a triple-zeta basis, and MP2 in a quadruple-zeta one, in the DFT code, 2 runs (3 to 8 atoms): 5 to 8 s each on 4 vCPUs (AMD EPYC).", "search for the saddle point, with the learned potential OrbMol-v2 (11 atoms): 133 s on 4 vCPUs (AMD EPYC).", "PBE0-D3(BJ) saddle search and vibrations, in the DFT code (11 atoms): 160 s on 4 vCPUs (AMD EPYC)."]}